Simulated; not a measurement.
{"material": "amorphous La₀.₉Nb₀.₁O₁.₆ on GaN", "family": "amorphous insulators on GaN and silicon carbide", "design": {"channel": "GaN", "host": "La", "guest": "Nb", "share": 0.1, "nitrogen": 0}, "what": "one periodic stack of amorphous La₀.₉Nb₀.₁O₁.₆ and GaN(0001), with two interfaces", "formula": "Ga120La34Nb4H18N120O70", "method": "Quenched from the melt with the learned potential PET-MAD, and partly relaxed in r²SCAN with the channel's inner planes held. The barriers use this stack's line-up, HSE06 edges for the channel, and dielectric-dependent PBE0 edges for the vibrating glass. The channel is two mirrored halves, whose backs are capped with hydrogen and face each other across a gap.", "check_against_measurements": {"summary": "Barriers for holes were compared with 18 photoemission values from three groups, mostly of simple oxides on GaN. A change of insulator within one group's values was 0.63 eV off, against 1.03 eV for predicting no change, but among the metal oxides alone it was hardly better than predicting no change. Barriers for electrons failed the same check (1.6 eV off, no better than no change), and oxynitrides, the interface's own dipole and the other properties are unchecked.", "properties": {"barrier for holes": {"bar": "missed, with an error in a change of 0.63 eV, where 0.5 was allowed and predicting no change gives 1.03", "least_change_taken_as_resolved": "0.65 eV"}}, "failed": {"barrier for electrons": "an error in a change of 1.63 eV, against a bar of 0.50 and 1.60 for predicting no change"}}, "known_limit": "Against 12 measured cases on GaN and SiC, ten of this method's conduction edges were within about 0.8 eV, as often high as low. MgO's was about 3 eV too low, and that of an oxide of Al and Ti 1.5 eV too high. So a change in the barrier for electrons between insulators was no better than predicting none.", "caveats": ["By our own rule, a cell is partly crystallised if its cations' strongest Bragg peak is over half a perfect crystal's. Glassy ones have 0.15 to 0.4 of it, and some lie between.", "The hybrid's gaps of these glasses can miss those of real films by about 2 eV either way. Silica's is 9.9 eV against a measured 8.9 (Afanas'ev and Stesmans, 2000), and MgO's barriers on GaN are 2.3 eV for holes and 0.1 for electrons, against a measured 1.2 and 2.8 (Supardan and colleagues, 2019)."], "against_photoemission": "This very pair wasn't compared. In the check's La₂O₃ on GaN, the barrier for holes is 0.97 eV below one group's measured value. This design may miss by another amount.", "quench_ps": 13.8, "partly_crystallised": false, "strongest_bragg_peak_of_the_cations": 0.373, "barriers_ev": {"electrons": 1.526, "holes": 0.416}, "r2scan_gap_at_one_k_point_ev": 2.08, "largest_force_left_ev_angstrom": 0.23, "structure_from_learned_potential": {"lattice_angstrom": [[9.567, 5.524, 0.0], [-9.567, 5.524, 0.0], [0.0, 0.0, 47.828]], "sites_fractional": [["Ga", 0.999, 0.4972, 0.5885], ["Ga", 0.1761, 0.8342, 0.589], ["Ga", 0.002, 0.9939, 0.5881], ["Ga", 0.1673, 0.3302, 0.5891], ["Ga", 0.3307, 0.6627, 0.5865], ["Ga", 0.3322, 0.1658, 0.5753], ["Ga", 0.4979, 0.5029, 0.5859], ["Ga", 0.6699, 0.8356, 0.5894], ["Ga", 0.5044, 0.003, 0.5761], ["Ga", 0.6578, 0.3254, 0.5878], ["Ga", 0.8337, 0.6633, 0.5879], ["Ga", 0.836, 0.1686, 0.5874], ["N", 0.1654, 0.6654, 0.5738], ["N", 0.3347, 0.9993, 0.571], ["N", 0.1636, 0.1635, 0.5729], ["N", 0.3298, 0.4968, 0.573], ["N", 0.5013, 0.8329, 0.5735], ["N", 0.4992, 0.335, 0.5718], ["N", 0.6682, 0.6693, 0.5741], ["N", 0.8361, 0.9994, 0.5746], ["N", 0.671, 0.1692, 0.5717], ["N", 0.8279, 0.4927, 0.5747], ["N", 0.0052, 0.8294, 0.5743], ["N", 0.0034, 0.3328, 0.5739], ["Ga", 0.1657, 0.6659, 0.533], ["Ga", 0.3308, 0.9969, 0.5295], ["Ga", 0.1621, 0.1667, 0.5313], ["Ga", 0.3321, 0.4987, 0.5325], ["Ga", 0.5005, 0.8296, 0.5315], ["Ga", 0.5035, 0.337, 0.5308], ["Ga", 0.6679, 0.6678, 0.533], ["Ga", 0.8333, 0.9997, 0.5333], ["Ga", 0.6708, 0.1704, 0.5309], ["Ga", 0.8337, 0.4998, 0.5333], ["Ga", 0.0005, 0.8325, 0.5332], ["Ga", 0.001, 0.3341, 0.5331], ["N", 0.0, 0.5, 0.5189], ["N", 0.1667, 0.8333, 0.5189], ["N", 0.0, 0.0, 0.5189], ["N", 0.1667, 0.3333, 0.5189], ["N", 0.3333, 0.6667, 0.5189], ["N", 0.3333, 0.1667, 0.5189], ["N", 0.5, 0.5, 0.5189], ["N", 0.6667, 0.8333, 0.5189], ["N", 0.5, 0.0, 0.5189], ["N", 0.6667, 0.3333, 0.5189], ["N", 0.8333, 0.6667, 0.5189], ["N", 0.8333, 0.1667, 0.5189], ["Ga", 0.0, 0.5, 0.478], ["Ga", 0.1667, 0.8333, 0.478], ["Ga", 0.0, 0.0, 0.478], ["Ga", 0.1667, 0.3333, 0.478], ["Ga", 0.3333, 0.6667, 0.478], ["Ga", 0.3333, 0.1667, 0.478], ["Ga", 0.5, 0.5, 0.478], ["Ga", 0.6667, 0.8333, 0.478], ["Ga", 0.5, 0.0, 0.478], ["Ga", 0.6667, 0.3333, 0.478], ["Ga", 0.8333, 0.6667, 0.478], ["Ga", 0.8333, 0.1667, 0.478], ["N", 0.1667, 0.6667, 0.4646], ["N", 0.3333, 1.0, 0.4646], ["N", 0.1667, 0.1667, 0.4646], ["N", 0.3333, 0.5, 0.4646], ["N", 0.5, 0.8333, 0.4646], ["N", 0.5, 0.3333, 0.4646], ["N", 0.6667, 0.6667, 0.4646], ["N", 0.8333, 1.0, 0.4646], ["N", 0.6667, 0.1667, 0.4646], ["N", 0.8333, 0.5, 0.4646], ["N", 0.0, 0.8333, 0.4646], ["N", 1.0, 0.3333, 0.4646], ["Ga", 0.1667, 0.6667, 0.4237], ["Ga", 0.3333, 1.0, 0.4237], ["Ga", 0.1667, 0.1667, 0.4237], ["Ga", 0.3333, 0.5, 0.4237], ["Ga", 0.5, 0.8333, 0.4237], ["Ga", 0.5, 0.3333, 0.4237], ["Ga", 0.6667, 0.6667, 0.4237], ["Ga", 0.8333, 1.0, 0.4237], ["Ga", 0.6667, 0.1667, 0.4237], ["Ga", 0.8333, 0.5, 0.4237], ["Ga", 0.0, 0.8333, 0.4237], ["Ga", 1.0, 0.3333, 0.4237], ["N", 0.0, 0.5, 0.4103], ["N", 0.1667, 0.8333, 0.4103], ["N", 0.0, 0.0, 0.4103], ["N", 0.1667, 0.3333, 0.4103], ["N", 0.3333, 0.6667, 0.4103], ["N", 0.3333, 0.1667, 0.4103], ["N", 0.5, 0.5, 0.4103], ["N", 0.6667, 0.8333, 0.4103], ["N", 0.5, 0.0, 0.4103], ["N", 0.6667, 0.3333, 0.4103], ["N", 0.8333, 0.6667, 0.4103], ["N", 0.8333, 0.1667, 0.4103], ["Ga", 0.0, 0.5, 0.3694], ["Ga", 0.1667, 0.8333, 0.3694], ["Ga", 0.0, 0.0, 0.3694], ["Ga", 0.1667, 0.3333, 0.3694], ["Ga", 0.3333, 0.6667, 0.3694], ["Ga", 0.3333, 0.1667, 0.3694], ["Ga", 0.5, 0.5, 0.3694], ["Ga", 0.6667, 0.8333, 0.3694], ["Ga", 0.5, 0.0, 0.3694], ["Ga", 0.6667, 0.3333, 0.3694], ["Ga", 0.8333, 0.6667, 0.3694], ["Ga", 0.8333, 0.1667, 0.3694], ["N", 0.1667, 0.6667, 0.356], ["N", 0.3333, 1.0, 0.356], ["N", 0.1667, 0.1667, 0.356], ["N", 0.3333, 0.5, 0.356], ["N", 0.5, 0.8333, 0.356], ["N", 0.5, 0.3333, 0.356], ["N", 0.6667, 0.6667, 0.356], ["N", 0.8333, 1.0, 0.356], ["N", 0.6667, 0.1667, 0.356], ["N", 0.8333, 0.5, 0.356], ["N", 0.0, 0.8333, 0.356], ["N", 1.0, 0.3333, 0.356], ["H", 0.3333, 1.0, 0.3347], ["H", 0.1667, 0.1667, 0.3347], ["H", 0.3333, 0.5, 0.3347], ["H", 0.5, 0.8333, 0.3347], ["H", 0.6667, 0.6667, 0.3347], ["H", 0.6667, 0.1667, 0.3347], ["H", 0.8333, 0.5, 0.3347], ["H", 0.0, 0.8333, 0.3347], ["H", 1.0, 0.3333, 0.3347], ["Ga", 0.0094, 0.5017, 0.9981], ["Ga", 0.1625, 0.832, 0.9998], ["Ga", 0.9824, 0.9845, 0.0022], ["Ga", 0.1616, 0.3242, 0.9967], ["Ga", 0.3429, 0.6583, 0.0006], ["Ga", 0.3353, 0.1635, 0.9972], ["Ga", 0.5136, 0.497, 0.0003], ["Ga", 0.6817, 0.832, 0.0047], ["Ga", 0.4998, 0.9882, 0.9985], ["Ga", 0.6691, 0.3304, 0.9995], ["Ga", 0.8318, 0.6795, 0.0051], ["Ga", 0.8301, 0.1627, 0.9995], ["N", 0.1749, 0.6681, 0.0121], ["N", 0.3341, 0.996, 0.0118], ["N", 0.1602, 0.1555, 0.0104], ["N", 0.335, 0.4858, 0.0123], ["N", 0.5081, 0.8276, 0.0135], ["N", 0.501, 0.3259, 0.0132], ["N", 0.6628, 0.661, 0.0174], ["N", 0.8341, 0.0062, 0.0167], ["N", 0.6639, 0.1614, 0.0128], ["N", 0.8388, 0.5077, 0.0111], ["N", 0.0037, 0.8335, 0.0161], ["N", 0.9995, 0.3319, 0.012], ["Ga", 0.1677, 0.667, 0.0537], ["Ga", 0.3339, 0.0002, 0.0533], ["Ga", 0.1667, 0.1661, 0.0531], ["Ga", 0.3334, 0.4973, 0.0537], ["Ga", 0.5005, 0.8332, 0.0545], ["Ga", 0.4998, 0.3319, 0.054], ["Ga", 0.6651, 0.6653, 0.0571], ["Ga", 0.8339, 0.0019, 0.0563], ["Ga", 0.6661, 0.1654, 0.0538], ["Ga", 0.8343, 0.5, 0.0539], ["Ga", 0.0017, 0.8342, 0.0562], ["Ga", 0.0003, 0.3329, 0.0535], ["N", 0.0, 0.5, 0.0677], ["N", 0.1667, 0.8333, 0.0677], ["N", 0.0, 0.0, 0.0677], ["N", 0.1667, 0.3333, 0.0677], ["N", 0.3333, 0.6667, 0.0677], ["N", 0.3333, 0.1667, 0.0677], ["N", 0.5, 0.5, 0.0677], ["N", 0.6667, 0.8333, 0.0677], ["N", 0.5, 0.0, 0.0677], ["N", 0.6667, 0.3333, 0.0677], ["N", 0.8333, 0.6667, 0.0677], ["N", 0.8333, 0.1667, 0.0677], ["Ga", 0.0, 0.5, 0.1086], ["Ga", 0.1667, 0.8333, 0.1086], ["Ga", 0.0, 0.0, 0.1086], ["Ga", 0.1667, 0.3333, 0.1086], ["Ga", 0.3333, 0.6667, 0.1086], ["Ga", 0.3333, 0.1667, 0.1086], ["Ga", 0.5, 0.5, 0.1086], ["Ga", 0.6667, 0.8333, 0.1086], ["Ga", 0.5, 0.0, 0.1086], ["Ga", 0.6667, 0.3333, 0.1086], ["Ga", 0.8333, 0.6667, 0.1086], ["Ga", 0.8333, 0.1667, 0.1086], ["N", 0.1667, 0.6667, 0.122], ["N", 0.3333, 1.0, 0.122], ["N", 0.1667, 0.1667, 0.122], ["N", 0.3333, 0.5, 0.122], ["N", 0.5, 0.8333, 0.122], ["N", 0.5, 0.3333, 0.122], ["N", 0.6667, 0.6667, 0.122], ["N", 0.8333, 1.0, 0.122], ["N", 0.6667, 0.1667, 0.122], ["N", 0.8333, 0.5, 0.122], ["N", 0.0, 0.8333, 0.122], ["N", 1.0, 0.3333, 0.122], ["Ga", 0.1667, 0.6667, 0.1629], ["Ga", 0.3333, 1.0, 0.1629], ["Ga", 0.1667, 0.1667, 0.1629], ["Ga", 0.3333, 0.5, 0.1629], ["Ga", 0.5, 0.8333, 0.1629], ["Ga", 0.5, 0.3333, 0.1629], ["Ga", 0.6667, 0.6667, 0.1629], ["Ga", 0.8333, 1.0, 0.1629], ["Ga", 0.6667, 0.1667, 0.1629], ["Ga", 0.8333, 0.5, 0.1629], ["Ga", 0.0, 0.8333, 0.1629], ["Ga", 1.0, 0.3333, 0.1629], ["N", 0.0, 0.5, 0.1763], ["N", 0.1667, 0.8333, 0.1763], ["N", 0.0, 0.0, 0.1763], ["N", 0.1667, 0.3333, 0.1763], ["N", 0.3333, 0.6667, 0.1763], ["N", 0.3333, 0.1667, 0.1763], ["N", 0.5, 0.5, 0.1763], ["N", 0.6667, 0.8333, 0.1763], ["N", 0.5, 0.0, 0.1763], ["N", 0.6667, 0.3333, 0.1763], ["N", 0.8333, 0.6667, 0.1763], ["N", 0.8333, 0.1667, 0.1763], ["Ga", 0.0, 0.5, 0.2172], ["Ga", 0.1667, 0.8333, 0.2172], ["Ga", 0.0, 0.0, 0.2172], ["Ga", 0.1667, 0.3333, 0.2172], ["Ga", 0.3333, 0.6667, 0.2172], ["Ga", 0.3333, 0.1667, 0.2172], ["Ga", 0.5, 0.5, 0.2172], ["Ga", 0.6667, 0.8333, 0.2172], ["Ga", 0.5, 0.0, 0.2172], ["Ga", 0.6667, 0.3333, 0.2172], ["Ga", 0.8333, 0.6667, 0.2172], ["Ga", 0.8333, 0.1667, 0.2172], ["N", 0.1667, 0.6667, 0.2306], ["N", 0.3333, 1.0, 0.2306], ["N", 0.1667, 0.1667, 0.2306], ["N", 0.3333, 0.5, 0.2306], ["N", 0.5, 0.8333, 0.2306], ["N", 0.5, 0.3333, 0.2306], ["N", 0.6667, 0.6667, 0.2306], ["N", 0.8333, 1.0, 0.2306], ["N", 0.6667, 0.1667, 0.2306], ["N", 0.8333, 0.5, 0.2306], ["N", 0.0, 0.8333, 0.2306], ["N", 1.0, 0.3333, 0.2306], ["H", 0.3333, 1.0, 0.2519], ["H", 0.1667, 0.1667, 0.2519], ["H", 0.3333, 0.5, 0.2519], ["H", 0.5, 0.8333, 0.2519], ["H", 0.6667, 0.6667, 0.2519], ["H", 0.6667, 0.1667, 0.2519], ["H", 0.8333, 0.5, 0.2519], ["H", 0.0, 0.8333, 0.2519], ["H", 1.0, 0.3333, 0.2519], ["O", 0.3061, 0.4638, 0.6959], ["O", 0.0342, 0.7681, 0.8423], ["La", 0.3142, 0.4054, 0.7843], ["La", 0.6541, 0.6436, 0.6543], ["O", 0.5421, 0.3916, 0.6733], ["La", 0.9864, 0.5757, 0.8724], ["O", 0.3462, 0.1751, 0.9584], ["Nb", 0.1876, 0.0637, 0.7172], ["O", 0.867, 0.2718, 0.823], ["O", 0.8655, 0.4211, 0.9091], ["O", 0.387, 0.7301, 0.6816], ["La", 0.9973, 0.8543, 0.7937], ["O", 0.8699, 0.9248, 0.7687], ["O", 0.3471, 0.6729, 0.6243], ["O", 0.9321, 0.593, 0.6796], ["O", 0.0196, 0.5101, 0.9591], ["O", 0.8334, 0.6636, 0.6263], ["O", 0.2406, 0.0666, 0.6799], ["O", 0.4869, 0.9514, 0.9608], ["La", 0.4327, 0.1383, 0.7827], ["O", 0.8298, 0.122, 0.7351], ["O", 0.3288, 0.9554, 0.9161], ["O", 0.117, 0.5025, 0.8359], ["O", 0.3623, 0.3793, 0.8935], ["O", 0.1095, 0.8195, 0.9617], ["La", 0.1894, 0.4991, 0.6534], ["O", 0.2386, 0.7487, 0.7903], ["La", 0.4952, 0.3692, 0.7202], ["La", 0.3436, 0.2003, 0.8585], ["La", 0.539, 0.1515, 0.9333], ["O", 0.6991, 0.3364, 0.9616], ["O", 0.2257, 0.6693, 0.8912], ["O", 0.2369, 0.3337, 0.8329], ["La", 0.8955, 0.5707, 0.7253], ["O", 0.2387, 0.2355, 0.7398], ["O", 0.0276, 0.2929, 0.8757], ["O", 0.1786, 0.3119, 0.6275], ["La", 0.388, 0.2609, 0.6426], ["La", 0.264, 0.8414, 0.8351], ["O", 0.0644, 0.8853, 0.7312], ["O", 0.8702, 0.6839, 0.9004], ["O", 0.931, 0.9901, 0.916], ["La", 0.0666, 0.3107, 0.7235], ["O", 0.4309, 0.7436, 0.8435], ["La", 0.4617, 0.7973, 0.7758], ["La", 0.8467, 0.5569, 0.9443], ["O", 0.0221, 0.993, 0.626], ["O", 0.7634, 0.4753, 0.852], ["La", 0.7262, 0.904, 0.9356], ["Nb", 0.6179, 0.7603, 0.8322], ["La", 0.4907, 0.8733, 0.8866], ["La", 0.9555, 0.2868, 0.9296], ["La", 0.9347, 0.9, 0.8684], ["O", 0.5092, 0.6809, 0.9096], ["La", 0.8256, 0.1003, 0.7848], ["La", 0.4827, 0.8968, 0.6446], ["La", 0.8152, 0.9013, 0.7222], ["O", 0.6459, 0.9093, 0.809], ["La", 0.3101, 0.5269, 0.8676], ["O", 0.9813, 0.3128, 0.6776], ["La", 0.8021, 0.3486, 0.655], ["O", 0.5409, 0.5584, 0.8478], ["O", 0.9717, 0.088, 0.8293], ["O", 0.7891, 0.76, 0.8235], ["O", 0.8478, 0.8458, 0.6756], ["O", 0.489, 0.4818, 0.6237], ["O", 0.5941, 0.6329, 0.7084], ["O", 0.6398, 0.0684, 0.6742], ["O", 0.3569, 0.6405, 0.9629], ["O", 0.8259, 0.8384, 0.9762], ["O", 0.0007, 0.4908, 0.6268], ["La", 0.6142, 0.1017, 0.7204], ["O", 0.5109, 0.6287, 0.7976], ["O", 0.5379, 0.2698, 0.8231], ["O", 0.2375, 0.8742, 0.6256], ["O", 0.8861, 0.6111, 0.78], ["O", 0.82, 0.1763, 0.625], ["O", 0.5873, 0.5288, 0.9638], ["O", 0.3412, 0.5787, 0.7473], ["O", 0.5484, 0.2801, 0.8891], ["O", 0.6924, 0.8514, 0.8669], ["O", 0.8207, 0.1209, 0.9618], ["Nb", 0.4312, 0.6478, 0.7119], ["O", 0.4607, 0.0241, 0.8551], ["La", 0.6781, 0.2289, 0.8577], ["La", 0.0414, 0.5209, 0.7898], ["O", 0.5954, 0.2675, 0.6237], ["O", 0.3834, 0.1108, 0.7302], ["O", 0.695, 0.3488, 0.7206], ["O", 0.07, 0.3174, 0.7836], ["La", 0.2565, 0.7478, 0.9401], ["La", 0.9166, 0.0825, 0.6542], ["La", 0.0332, 0.8108, 0.6541], ["O", 0.5034, 0.3756, 0.7712], ["O", 0.5536, 0.8388, 0.7293], ["O", 0.0232, 0.4871, 0.741], ["O", 0.6572, 0.845, 0.6281], ["La", 0.6301, 0.521, 0.8867], ["O", 0.163, 0.03, 0.881], ["Nb", 0.0354, 0.2773, 0.8374], ["O", 0.5771, 0.0528, 0.7707], ["La", 0.1575, 0.0165, 0.9302], ["La", 0.3846, 0.4685, 0.94], ["La", 0.6718, 0.5086, 0.8087], ["O", 0.0325, 0.0923, 0.7045], ["O", 0.1515, 0.317, 0.9577], ["O", 0.6752, 0.0708, 0.9059], ["O", 0.2375, 0.0175, 0.8103]]}, "structure_after_r2scan": {"lattice_angstrom": [[9.567, 5.524, 0.0], [-9.567, 5.524, 0.0], [0.0, 0.0, 47.828]], "sites_fractional": [["Ga", 0.0027, 0.5034, 0.5879], ["Ga", 0.1742, 0.8381, 0.5895], ["Ga", 0.0005, 0.9983, 0.5884], ["Ga", 0.1687, 0.3344, 0.5892], ["Ga", 0.3336, 0.67, 0.5868], ["Ga", 0.3324, 0.1675, 0.5768], ["Ga", 0.4997, 0.508, 0.5871], ["Ga", 0.6716, 0.8379, 0.5892], ["Ga", 0.5037, 0.0044, 0.5769], ["Ga", 0.6579, 0.328, 0.5884], ["Ga", 0.8352, 0.6671, 0.5882], ["Ga", 0.8348, 0.1723, 0.588], ["N", 0.1679, 0.6717, 0.5735], ["N", 0.3349, 0.0016, 0.571], ["N", 0.1647, 0.167, 0.573], ["N", 0.3316, 0.5021, 0.5733], ["N", 0.5041, 0.8365, 0.5729], ["N", 0.4988, 0.3382, 0.5725], ["N", 0.6696, 0.6717, 0.5739], ["N", 0.8358, 0.0039, 0.5743], ["N", 0.6693, 0.1716, 0.5719], ["N", 0.829, 0.4954, 0.5747], ["N", 0.0047, 0.834, 0.5742], ["N", 0.0039, 0.3362, 0.574], ["Ga", 0.1662, 0.667, 0.5331], ["Ga", 0.331, 0.9975, 0.5301], ["Ga", 0.1626, 0.1669, 0.5318], ["Ga", 0.3325, 0.4995, 0.533], ["Ga", 0.5009, 0.8305, 0.5317], ["Ga", 0.5031, 0.3372, 0.5316], ["Ga", 0.6679, 0.668, 0.5332], ["Ga", 0.8333, 0.0003, 0.5335], ["Ga", 0.6705, 0.1704, 0.5313], ["Ga", 0.8335, 0.5001, 0.5336], ["Ga", 0.0004, 0.8331, 0.5335], ["Ga", 0.0011, 0.3344, 0.5334], ["N", 0.0, 0.5, 0.5189], ["N", 0.1667, 0.8333, 0.5189], ["N", 0.0, 0.0, 0.5189], ["N", 0.1667, 0.3333, 0.5189], ["N", 0.3333, 0.6667, 0.5189], ["N", 0.3333, 0.1667, 0.5189], ["N", 0.5, 0.5, 0.5189], ["N", 0.6667, 0.8333, 0.5189], ["N", 0.5, 0.0, 0.5189], ["N", 0.6667, 0.3333, 0.5189], ["N", 0.8333, 0.6667, 0.5189], ["N", 0.8333, 0.1667, 0.5189], ["Ga", 0.0, 0.5, 0.478], ["Ga", 0.1667, 0.8333, 0.478], ["Ga", 0.0, 0.0, 0.478], ["Ga", 0.1667, 0.3333, 0.478], ["Ga", 0.3333, 0.6667, 0.478], ["Ga", 0.3333, 0.1667, 0.478], ["Ga", 0.5, 0.5, 0.478], ["Ga", 0.6667, 0.8333, 0.478], ["Ga", 0.5, 0.0, 0.478], ["Ga", 0.6667, 0.3333, 0.478], ["Ga", 0.8333, 0.6667, 0.478], ["Ga", 0.8333, 0.1667, 0.478], ["N", 0.1667, 0.6667, 0.4646], ["N", 0.3333, 1.0, 0.4646], ["N", 0.1667, 0.1667, 0.4646], ["N", 0.3333, 0.5, 0.4646], ["N", 0.5, 0.8333, 0.4646], ["N", 0.5, 0.3333, 0.4646], ["N", 0.6667, 0.6667, 0.4646], ["N", 0.8333, 1.0, 0.4646], ["N", 0.6667, 0.1667, 0.4646], ["N", 0.8333, 0.5, 0.4646], ["N", 0.0, 0.8333, 0.4646], ["N", 1.0, 0.3333, 0.4646], ["Ga", 0.1667, 0.6667, 0.4237], ["Ga", 0.3333, 1.0, 0.4237], ["Ga", 0.1667, 0.1667, 0.4237], ["Ga", 0.3333, 0.5, 0.4237], ["Ga", 0.5, 0.8333, 0.4237], ["Ga", 0.5, 0.3333, 0.4237], ["Ga", 0.6667, 0.6667, 0.4237], ["Ga", 0.8333, 1.0, 0.4237], ["Ga", 0.6667, 0.1667, 0.4237], ["Ga", 0.8333, 0.5, 0.4237], ["Ga", 0.0, 0.8333, 0.4237], ["Ga", 1.0, 0.3333, 0.4237], ["N", 0.0, 0.5, 0.4103], ["N", 0.1667, 0.8333, 0.4103], ["N", 0.0, 0.0, 0.4103], ["N", 0.1667, 0.3333, 0.4103], ["N", 0.3333, 0.6667, 0.4103], ["N", 0.3333, 0.1667, 0.4103], ["N", 0.5, 0.5, 0.4103], ["N", 0.6667, 0.8333, 0.4103], ["N", 0.5, 0.0, 0.4103], ["N", 0.6667, 0.3333, 0.4103], ["N", 0.8333, 0.6667, 0.4103], ["N", 0.8333, 0.1667, 0.4103], ["Ga", 0.0, 0.5, 0.3694], ["Ga", 0.1667, 0.8333, 0.3694], ["Ga", 0.0, 0.0, 0.3694], ["Ga", 0.1667, 0.3333, 0.3694], ["Ga", 0.3333, 0.6667, 0.3694], ["Ga", 0.3333, 0.1667, 0.3694], ["Ga", 0.5, 0.5, 0.3694], ["Ga", 0.6667, 0.8333, 0.3694], ["Ga", 0.5, 0.0, 0.3694], ["Ga", 0.6667, 0.3333, 0.3694], ["Ga", 0.8333, 0.6667, 0.3694], ["Ga", 0.8333, 0.1667, 0.3694], ["N", 0.1667, 0.6667, 0.356], ["N", 0.3333, 1.0, 0.356], ["N", 0.1667, 0.1667, 0.356], ["N", 0.3333, 0.5, 0.356], ["N", 0.5, 0.8333, 0.356], ["N", 0.5, 0.3333, 0.356], ["N", 0.6667, 0.6667, 0.356], ["N", 0.8333, 1.0, 0.356], ["N", 0.6667, 0.1667, 0.356], ["N", 0.8333, 0.5, 0.356], ["N", 0.0, 0.8333, 0.356], ["N", 1.0, 0.3333, 0.356], ["H", 0.3333, 1.0, 0.3347], ["H", 0.1667, 0.1667, 0.3347], ["H", 0.3333, 0.5, 0.3347], ["H", 0.5, 0.8333, 0.3347], ["H", 0.6667, 0.6667, 0.3347], ["H", 0.6667, 0.1667, 0.3347], ["H", 0.8333, 0.5, 0.3347], ["H", 0.0, 0.8333, 0.3347], ["H", 1.0, 0.3333, 0.3347], ["Ga", 0.0056, 0.504, 0.9973], ["Ga", 0.1601, 0.8351, 1.0], ["Ga", 0.9803, 0.9852, 0.0021], ["Ga", 0.1556, 0.3247, 0.9961], ["Ga", 0.3387, 0.6598, 0.0003], ["Ga", 0.33, 0.1662, 0.9973], ["Ga", 0.5109, 0.499, 0.9997], ["Ga", 0.6793, 0.8336, 0.0048], ["Ga", 0.4985, 0.993, 0.9977], ["Ga", 0.6673, 0.3317, 0.9997], ["Ga", 0.8315, 0.6813, 0.005], ["Ga", 0.8278, 0.1645, 0.9991], ["N", 0.1719, 0.67, 0.0122], ["N", 0.3324, 0.9996, 0.0119], ["N", 0.1564, 0.1576, 0.0109], ["N", 0.3323, 0.4873, 0.012], ["N", 0.5057, 0.8302, 0.013], ["N", 0.4987, 0.3281, 0.013], ["N", 0.6615, 0.6625, 0.0171], ["N", 0.8322, 0.0073, 0.0166], ["N", 0.6621, 0.163, 0.013], ["N", 0.8362, 0.5088, 0.0115], ["N", 0.0015, 0.8352, 0.0166], ["N", 0.9963, 0.3344, 0.012], ["Ga", 0.1671, 0.6671, 0.0534], ["Ga", 0.3338, 0.0008, 0.053], ["Ga", 0.1659, 0.1663, 0.0529], ["Ga", 0.3329, 0.4971, 0.0531], ["Ga", 0.5001, 0.8335, 0.054], ["Ga", 0.4995, 0.3322, 0.0537], ["Ga", 0.6648, 0.6652, 0.0567], ["Ga", 0.8339, 0.0022, 0.0561], ["Ga", 0.6658, 0.1654, 0.0536], ["Ga", 0.8342, 0.5004, 0.0536], ["Ga", 0.0015, 0.8343, 0.0562], ["Ga", 0.9998, 0.3334, 0.0531], ["N", 0.0, 0.5, 0.0677], ["N", 0.1667, 0.8333, 0.0677], ["N", 0.0, 0.0, 0.0677], ["N", 0.1667, 0.3333, 0.0677], ["N", 0.3333, 0.6667, 0.0677], ["N", 0.3333, 0.1667, 0.0677], ["N", 0.5, 0.5, 0.0677], ["N", 0.6667, 0.8333, 0.0677], ["N", 0.5, 0.0, 0.0677], ["N", 0.6667, 0.3333, 0.0677], ["N", 0.8333, 0.6667, 0.0677], ["N", 0.8333, 0.1667, 0.0677], ["Ga", 0.0, 0.5, 0.1086], ["Ga", 0.1667, 0.8333, 0.1086], ["Ga", 0.0, 0.0, 0.1086], ["Ga", 0.1667, 0.3333, 0.1086], ["Ga", 0.3333, 0.6667, 0.1086], ["Ga", 0.3333, 0.1667, 0.1086], ["Ga", 0.5, 0.5, 0.1086], ["Ga", 0.6667, 0.8333, 0.1086], ["Ga", 0.5, 0.0, 0.1086], ["Ga", 0.6667, 0.3333, 0.1086], ["Ga", 0.8333, 0.6667, 0.1086], ["Ga", 0.8333, 0.1667, 0.1086], ["N", 0.1667, 0.6667, 0.122], ["N", 0.3333, 1.0, 0.122], ["N", 0.1667, 0.1667, 0.122], ["N", 0.3333, 0.5, 0.122], ["N", 0.5, 0.8333, 0.122], ["N", 0.5, 0.3333, 0.122], ["N", 0.6667, 0.6667, 0.122], ["N", 0.8333, 1.0, 0.122], ["N", 0.6667, 0.1667, 0.122], ["N", 0.8333, 0.5, 0.122], ["N", 0.0, 0.8333, 0.122], ["N", 1.0, 0.3333, 0.122], ["Ga", 0.1667, 0.6667, 0.1629], ["Ga", 0.3333, 1.0, 0.1629], ["Ga", 0.1667, 0.1667, 0.1629], ["Ga", 0.3333, 0.5, 0.1629], ["Ga", 0.5, 0.8333, 0.1629], ["Ga", 0.5, 0.3333, 0.1629], ["Ga", 0.6667, 0.6667, 0.1629], ["Ga", 0.8333, 1.0, 0.1629], ["Ga", 0.6667, 0.1667, 0.1629], ["Ga", 0.8333, 0.5, 0.1629], ["Ga", 0.0, 0.8333, 0.1629], ["Ga", 1.0, 0.3333, 0.1629], ["N", 0.0, 0.5, 0.1763], ["N", 0.1667, 0.8333, 0.1763], ["N", 0.0, 0.0, 0.1763], ["N", 0.1667, 0.3333, 0.1763], ["N", 0.3333, 0.6667, 0.1763], ["N", 0.3333, 0.1667, 0.1763], ["N", 0.5, 0.5, 0.1763], ["N", 0.6667, 0.8333, 0.1763], ["N", 0.5, 0.0, 0.1763], ["N", 0.6667, 0.3333, 0.1763], ["N", 0.8333, 0.6667, 0.1763], ["N", 0.8333, 0.1667, 0.1763], ["Ga", 0.0, 0.5, 0.2172], ["Ga", 0.1667, 0.8333, 0.2172], ["Ga", 0.0, 0.0, 0.2172], ["Ga", 0.1667, 0.3333, 0.2172], ["Ga", 0.3333, 0.6667, 0.2172], ["Ga", 0.3333, 0.1667, 0.2172], ["Ga", 0.5, 0.5, 0.2172], ["Ga", 0.6667, 0.8333, 0.2172], ["Ga", 0.5, 0.0, 0.2172], ["Ga", 0.6667, 0.3333, 0.2172], ["Ga", 0.8333, 0.6667, 0.2172], ["Ga", 0.8333, 0.1667, 0.2172], ["N", 0.1667, 0.6667, 0.2306], ["N", 0.3333, 1.0, 0.2306], ["N", 0.1667, 0.1667, 0.2306], ["N", 0.3333, 0.5, 0.2306], ["N", 0.5, 0.8333, 0.2306], ["N", 0.5, 0.3333, 0.2306], ["N", 0.6667, 0.6667, 0.2306], ["N", 0.8333, 1.0, 0.2306], ["N", 0.6667, 0.1667, 0.2306], ["N", 0.8333, 0.5, 0.2306], ["N", 0.0, 0.8333, 0.2306], ["N", 1.0, 0.3333, 0.2306], ["H", 0.3333, 1.0, 0.2519], ["H", 0.1667, 0.1667, 0.2519], ["H", 0.3333, 0.5, 0.2519], ["H", 0.5, 0.8333, 0.2519], ["H", 0.6667, 0.6667, 0.2519], ["H", 0.6667, 0.1667, 0.2519], ["H", 0.8333, 0.5, 0.2519], ["H", 0.0, 0.8333, 0.2519], ["H", 1.0, 0.3333, 0.2519], ["O", 0.3081, 0.4835, 0.6966], ["O", 0.0261, 0.8174, 0.843], ["La", 0.2968, 0.434, 0.7851], ["La", 0.6707, 0.6538, 0.6571], ["O", 0.5405, 0.4047, 0.6747], ["La", 0.9802, 0.6266, 0.8731], ["O", 0.33, 0.1839, 0.9587], ["Nb", 0.1723, 0.0959, 0.7185], ["O", 0.8413, 0.2924, 0.8237], ["O", 0.8604, 0.4411, 0.9061], ["O", 0.3725, 0.7442, 0.6811], ["La", 0.9858, 0.8989, 0.7912], ["O", 0.8459, 0.9562, 0.7663], ["O", 0.353, 0.6941, 0.624], ["O", 0.8916, 0.618, 0.6796], ["O", 0.0109, 0.5179, 0.9588], ["O", 0.8397, 0.6666, 0.6261], ["O", 0.2188, 0.0853, 0.6805], ["O", 0.4808, 0.9629, 0.96], ["La", 0.4291, 0.1825, 0.7831], ["O", 0.819, 0.1683, 0.7354], ["O", 0.3121, 0.9703, 0.9169], ["O", 0.0884, 0.5221, 0.8379], ["O", 0.341, 0.4199, 0.893], ["O", 0.1058, 0.8292, 0.9627], ["La", 0.2036, 0.5147, 0.6535], ["O", 0.2256, 0.7867, 0.7933], ["La", 0.4765, 0.398, 0.7214], ["La", 0.3439, 0.2536, 0.8606], ["La", 0.5182, 0.17, 0.933], ["O", 0.6922, 0.3346, 0.962], ["O", 0.214, 0.69, 0.8928], ["O", 0.2217, 0.3656, 0.8328], ["La", 0.8707, 0.6001, 0.7278], ["O", 0.2231, 0.2657, 0.7418], ["O", 0.9941, 0.284, 0.8739], ["O", 0.183, 0.3226, 0.6273], ["La", 0.39, 0.2762, 0.6439], ["La", 0.2601, 0.9042, 0.8369], ["O", 0.058, 0.923, 0.7348], ["O", 0.8665, 0.7192, 0.9047], ["O", 0.9227, 0.0279, 0.9148], ["La", 0.0558, 0.3497, 0.725], ["O", 0.4215, 0.79, 0.8453], ["La", 0.4386, 0.8282, 0.7756], ["La", 0.8344, 0.5569, 0.9432], ["O", 0.0124, 0.0046, 0.626], ["O", 0.7589, 0.5237, 0.853], ["La", 0.7225, 0.903, 0.937], ["Nb", 0.6034, 0.7966, 0.8311], ["La", 0.4977, 0.9134, 0.8873], ["La", 0.9273, 0.2768, 0.9258], ["La", 0.9342, 0.9635, 0.8654], ["O", 0.5273, 0.7192, 0.912], ["La", 0.8053, 0.1321, 0.7842], ["La", 0.5089, 0.9106, 0.6463], ["La", 0.7892, 0.9375, 0.7198], ["O", 0.6242, 0.9441, 0.8083], ["La", 0.293, 0.5635, 0.8649], ["O", 0.9855, 0.3594, 0.6774], ["La", 0.8234, 0.407, 0.6539], ["O", 0.5291, 0.5976, 0.8479], ["O", 0.9615, 0.1176, 0.8245], ["O", 0.7743, 0.8006, 0.8213], ["O", 0.8508, 0.8707, 0.6761], ["O", 0.4945, 0.499, 0.6248], ["O", 0.5894, 0.6637, 0.7094], ["O", 0.6737, 0.0363, 0.68], ["O", 0.3476, 0.6435, 0.9627], ["O", 0.8278, 0.8408, 0.9758], ["O", 0.0163, 0.5135, 0.6259], ["La", 0.6064, 0.1359, 0.7203], ["O", 0.4836, 0.6629, 0.799], ["O", 0.5259, 0.31, 0.8247], ["O", 0.2292, 0.8928, 0.6254], ["O", 0.8735, 0.6484, 0.7803], ["O", 0.8106, 0.1842, 0.625], ["O", 0.5755, 0.5307, 0.9629], ["O", 0.3212, 0.6029, 0.7469], ["O", 0.5437, 0.336, 0.8942], ["O", 0.6858, 0.8859, 0.8663], ["O", 0.8126, 0.1203, 0.962], ["Nb", 0.4225, 0.6737, 0.7126], ["O", 0.4597, 0.0725, 0.8601], ["La", 0.6803, 0.2801, 0.8623], ["La", 0.0307, 0.5629, 0.791], ["O", 0.6, 0.2821, 0.6247], ["O", 0.3706, 0.1462, 0.7297], ["O", 0.6789, 0.3766, 0.7243], ["O", 0.054, 0.3561, 0.7849], ["La", 0.2517, 0.7594, 0.9401], ["La", 0.9157, 0.1067, 0.6561], ["La", 0.0397, 0.846, 0.6556], ["O", 0.4947, 0.4165, 0.7717], ["O", 0.5314, 0.8624, 0.7294], ["O", 0.0098, 0.5274, 0.7419], ["O", 0.6607, 0.8468, 0.6274], ["La", 0.626, 0.5812, 0.888], ["O", 0.1616, 0.0679, 0.8813], ["Nb", 0.0149, 0.3034, 0.8357], ["O", 0.5622, 0.0858, 0.7681], ["La", 0.1364, 0.0189, 0.9297], ["La", 0.3663, 0.4667, 0.94], ["La", 0.6618, 0.5468, 0.8099], ["O", 0.021, 0.1285, 0.7051], ["O", 0.1399, 0.3169, 0.9576], ["O", 0.6792, 0.1207, 0.9054], ["O", 0.23, 0.0627, 0.8089]]}, "definitions": "The barrier for holes is the channel's valence edge less the insulator's, and that for electrons is the insulator's conduction edge less the channel's. By our own rule, the glass's valence edge passes over one filled level for every 20 anions, which in oxides usually puts it 0.2 to 0.7 eV under the highest, and with nitrogen can put it further. Its conduction edge passes over up to as many empty levels that are spread over fewer than ten atoms.", "run_times": ["r²SCAN and HSE06 on the channel's crystal (4 atoms): 11 s on 16 vCPUs (Intel Xeon).", "melt, quench and vibrations of the glass with PET-MAD, 6 runs (94 atoms): 1,575 to 2,378 s each on 4 vCPUs (AMD EPYC).", "r²SCAN relaxation of the glass in the DFT code, 6 runs (94 atoms): 323 to 930 s each on 16 vCPUs (Intel Xeon).", "levels of the glass in the DFT code, once with HSE06 and twice with dielectric-dependent PBE0, 6 runs (94 atoms): 277 to 584 s each on 16 vCPUs (AMD EPYC, Intel Xeon).", "melt and quench of the insulator on the channel with PET-MAD, 10 runs (276 atoms): 1,076 to 1,831 s each on 16 vCPUs (AMD EPYC).", "r²SCAN relaxation of the stack in the DFT code, 10 runs (366 atoms): 473 to 1,380 s each on 16 vCPUs (AMD EPYC, Intel Xeon)."]}